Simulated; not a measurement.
{"step": "Al(Me-amd)(CH3)2* → Al(CH3)2* + Me-amd*", "abbreviations": {"Me-amd": "N,N'-dimethylacetamidinate, C4H9N2"}, "face": "Ru(10-11)", "about": "Part of a network of reactions for the thermal atomic layer deposition of Ru on itself. The slab was cut from the crystal at rev-vdW-DF2's lattice (a = 2.711, c = 4.276 Å), and is 6.5 Å thick, with its lowest 50% of atoms held. In rev-vdW-DF2 its surface energy is 10% above that of the lowest face that was tried, (0001). In rev-vdW-DF2's tests of this slab with Cl, CO and an adatom, a finer k-mesh than the energies' moved an energy of adsorption by up to 0.02 eV (1.0%), a wider cell (where the site was the same) by 0.008 eV (0.4%), and more held layers by 0.09 eV (4.8%), where the percentages are of those energies' mean size.", "method": "Plane-wave PAW DFT in our DFT code. rev-vdW-DF2 made the structures and vibrations, from starts that learned potentials proposed, and r²SCAN+rVV10, optB88-vdW and RPBE are single points on those structures. optB88-vdW is close kin to rev-vdW-DF2, so their agreement shows little, and RPBE has no dispersion, so it binds large fragments too weakly. A star marks what is adsorbed. Each fragment is alone in its cell on a clean face, where a film that grows is crowded and rough. Energies are electronic, with no zero-point energy unless they say so. The slab is Ru56, with its lowest 28 atoms held, in a cell of 0.93 nm² by 25 Å, with a dipole correction. Its k-mesh is 2×2 shifted for structures and 3×3 for energies, which are extrapolated from a Gaussian smearing of 0.2 eV. Each energy had a search for lower electronic states. rev-vdW-DF2's also tested for a magnet, and the other methods have spin only where it found one. Wavenumbers are with the slab held still, so by the reduced mass the stretch of a bond to one of its atoms is too low, by up to about half where that atom is much the lighter. Reactants and products are each at their lowest found, and apart, from runs that aren't among those timed here. Free molecules and solids were relaxed in rev-vdW-DF2 too, in cells and meshes of their own, and each method has one cutoff for them and the slab. Atoms count as bonded within 1.22 times the sum of their covalent radii plus 0.1 Å, and hollows of different stacking aren't told apart.", "search": "The learned potential PET-MAD began 32 scans, and refined the lowest, which it also tried at 24 other places. Another learned potential climbed from 32 copies of the lowest tops. DFT tried 3 of the lowest paths, and a lower one may exist. Moves between sites and conformers are taken to be faster than the step. One calculator jumped between all these structures, which is the likely cause of any warning on its trajectory's energy.", "known_errors": ["Against 15 barriers of small molecules on Ru, Rh, Ir and NiAl, derived from measurements (three are those of functionals that match molecular beams, one of them RPBE), the mean absolute error was 0.41 eV (46% of the mean size) in rev-vdW-DF2, 0.50 (55%) in r²SCAN+rVV10, 0.35 (39%) in optB88-vdW and 0.16 (18%) in RPBE. On average rev-vdW-DF2 put the 7 from the gas 0.56 eV (77%) too low, the 5 splittings on the surface 0.29 eV (31%) too low and the 3 recombinations 0.28 eV (22%) too high. In rev-vdW-DF2, 29 differences between them of over 0.2 eV (0.87 on average) were 58% off, and 86% had the right sign. So rev-vdW-DF2 missed our pass mark (0.2 eV and 25%, with differences under 50% off and 85% right in sign). RPBE met it. Trends between faces are barely tested. No measured case had a halogen, a precursor or a large ligand, or was on Mo or a silicide.", "In all 26 whole reactions that were checked against tabulated enthalpies (of metal halides, carbonyls and RuO₄), all four methods put the way from the gaseous precursor to the film too far uphill, by a mean 1.6 to 1.9 eV a molecule (47% to 57% of the mean size). Their spread doesn't show this error, and how it's shared among the steps is unknown.", "A random 162 steps were searched again on PET-MAD alone, about three times as hard and from another seed. In rev-vdW-DF2 its top was over 0.1 eV lower (about 14% of a typical barrier) in 24, and that much higher in 11. Only 10 of the lower ones were converged saddles that lead to the products, and those were at most 0.5 eV lower.", "As a test of the program alone, VASP made r²SCAN+rVV10 single points on the same structures for 1099 steps of smaller fragments without spin. Its barriers differed from our DFT code's by a mean 0.004 eV (0.6% of their mean size), and by at most 0.03."], "outcome": "The top is a saddle that was converged on DFT's forces, with a negative curvature along its mode. DFT relaxations from its two sides gave the structures before and after it. Those could stop at 0.05 eV/Å, so either may be a shelf and no true minimum.", "reaction_energy_eV": {"rev-vdW-DF2": -0.25, "r²SCAN+rVV10": -0.21, "optB88-vdW": -0.26, "RPBE": -0.59, "range": "0.38 eV, 116% of their mean size (0.05 eV without RPBE)", "signs": "agree"}, "in_rev-vdW-DF2": {"apart": {"Al(Me-amd)(CH3)2*": "Al to 3 Ru; C to 2 Ru; H to 1 Ru; N to 1 Ru; C to 1 Ru; N to 2 Ru", "Al(CH3)2*": "Al to 3 Ru; C to 1 Ru", "Me-amd*": "N to 2 Ru (×2); C to 2 Ru"}, "along_the_path": {"before": {"eV_against_the_top_on_the_structures_mesh": -0.41, "parting_Al1–N14_Å": 1.98, "bonded": "Al to 3 Ru; C to 2 Ru; H to 1 Ru; N to 1 Ru; C to 1 Ru; N to 2 Ru"}, "top": {"eV_against_the_top_on_the_structures_mesh": 0.0, "parting_Al1–N14_Å": 2.78, "bonded": "Al to 3 Ru; C to 2 Ru; H to 1 Ru; N to 1 Ru; C to 1 Ru; N to 2 Ru"}, "after": {"eV_against_the_top_on_the_structures_mesh": -0.06, "parting_Al1–N14_Å": 3.38, "bonded": "Al to 3 Ru; C to 2 Ru; H to 1 Ru; N to 1 Ru; C to 1 Ru; N to 2 Ru"}}, "at_the_top": {"bonds_to_the_slab_Å": {"Al1–Ru(s)": [2.45, 2.5, 2.7], "C2–Ru(s)": [2.25, 2.3], "H3–Ru(s)": [1.85], "N14–Ru(s)": [2.07], "C15–Ru(s)": [2.27], "N20–Ru(s)": [2.09, 2.14]}, "own_bonds_Å": {"Al1–C2": 2.43, "C2–H3": 1.19, "Al1–C6": 1.97, "C10–N14": 1.46, "N14–C15": 1.39, "C15–C16": 1.51, "C15–N20": 1.41, "N20–C21": 1.47}, "bader_charge_e": 0.14, "bader_charges_e": {"Al1": 1.91, "C2": -0.43, "C6": -0.7, "C10": 0.32, "N14": -1.04, "C15": 0.66, "C16": 0.03, "N20": -1.03, "C21": 0.3}, "work_function_eV": {"clean": 5.2, "with_it": 3.8}, "d_band_centre_of_the_bonded_atoms_when_clean_eV": -1.38, "largest_move_of_a_slab_atom_Å": 0.14, "wavenumbers_cm-1": "126i 88 94 100 110 115 133 163 165 188 195 213 245 251 255 261 270 278 323 332 366 371 395 490 517 567 625 636 649 659 747 828 911 991 1011 1062 1076 1082 1096 1112 1166 1251 1262 1272 1319 1348 1376 1386 1395 1398 1403 1407 1408 1417 1427 1446 1503 2064 2831 2875 2881 2891 2901 2917 2925 2954 2959 2983 3002 3010 3011 3046", "structure_Å": "Al1 0.00 0.00 1.94; C2 -2.39 0.42 1.76; H3 -3.57 0.41 1.84; H4 -2.20 -0.39 2.49; H5 -2.20 1.39 2.25; C6 0.14 0.12 3.90; H7 1.19 0.20 4.20; H8 -0.29 -0.76 4.40; H9 -0.39 1.01 4.27; C10 -2.17 -3.00 2.63; H11 -2.45 -4.06 2.44; H12 -2.00 -2.86 3.71; H13 -3.04 -2.38 2.33; N14 -1.01 -2.58 1.85; C15 0.20 -3.24 2.10; C16 0.29 -4.23 3.24; H17 -0.54 -4.95 3.18; H18 0.24 -3.71 4.22; H19 1.23 -4.79 3.19; N20 1.35 -2.55 1.68; C21 2.50 -2.54 2.59; H22 2.88 -3.55 2.80; H23 3.32 -1.97 2.11; H24 2.23 -2.04 3.53; Ru(s) -1.28 0.25 -0.19; Ru(s) 1.03 1.60 0.03; Ru(s) 1.11 -1.15 0.08; Ru(s) -3.90 0.21 0.03; Ru(s) -1.23 -2.51 -0.21; Ru(s) 1.06 -3.91 0.12"}}, "notes": ["No barrier was sought between the gas and its adsorbed state."], "run_times": ["a search for a fragment's poses with the learned potential PET-MAD (80 atoms): 1,293 s on 16 vCPUs (Intel Xeon).", "a search for a step's saddles with the learned potential PET-MAD (80 atoms): 1,534 s on 16 vCPUs (Intel Xeon).", "rev-vdW-DF2 search for a saddle and its ends in our DFT code, with the learned potential PET-MAD choosing the steps (80 atoms): 4,231 s on 16 vCPUs (Intel Xeon).", "rev-vdW-DF2 relaxation of a slab in our DFT code (56 atoms): 27 s on 16 vCPUs (AMD EPYC).", "rev-vdW-DF2 single point on a slab in our DFT code, with a search for lower electronic states, 3 runs (56 to 80 atoms): 19 to 386 s each on 16 vCPUs (AMD EPYC).", "r²SCAN+rVV10 single point on a slab in our DFT code, with a search for lower electronic states, 2 runs (56 to 80 atoms): 107 to 194 s each on 16 vCPUs (AMD EPYC).", "optB88-vdW single point on a slab in our DFT code, with a search for lower electronic states, 2 runs (56 to 80 atoms): 68 to 82 s each on 16 vCPUs (AMD EPYC, Intel Xeon).", "RPBE single point on a slab in our DFT code, with a search for lower electronic states, 2 runs (56 to 80 atoms): 29 to 38 s each on 16 vCPUs (AMD EPYC).", "searches for saddles and their ends with a learned potential, and not DFT (80 atoms): 37 s on one shared H100.", "rev-vdW-DF2 force constants of an adsorbate by finite differences in our DFT code, 4 runs (80 atoms): 493 to 917 s each on 16 vCPUs (AMD EPYC, Intel Xeon)."]}